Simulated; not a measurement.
{"formula": "TlP3O9", "space_group": "Cc", "property": "relaxed structure and formation energy", "method": {"name": "r²SCAN", "program": "dft", "known_error": "On oxides and halides in our tests, it missed measured formation enthalpies by 0.07 eV per atom and volumes by 1% on average. Its competing phases and elements may have used any of our builds. Put on one zero, their energies agreed within 0.13 meV per atom in nine of ten, but about one magnetic run in fifty ended in another state."}, "notes": ["A learned potential took the relaxation's first steps, and DFT finished it. No distortion of lower symmetry was looked for, except any that an order of spins or orbitals brings, so the crystal may be unstable against one.", "The values with spin–orbit coupling rest on a further run, with no atom moved. All the others leave it out.", "The hull is built from a list of measured and predicted phases of these elements, in the same method. Most of those were relaxed by a learned potential and then loosely by DFT, which in a few left the potential's cell as it was.", "Without spin–orbit coupling, which lowers free atoms of Tl, Pb, Bi and Po, the cohesive energy is too high.", "A label such as P1 counts that element's sites, in the structure's order.", "The formation energy is relative to hcp Tl, black P (measured enthalpies usually start from red P or else from white P, which lies higher) and O₂ molecules.", "Our list of phases has no other structure of this formula, so none was compared.", "The gap in r²SCAN is typically 20 to 30% too narrow, by our tests."], "structure": {"cell": {"a": 13.794, "b": 6.709, "c": 9.791, "beta": 128.6}, "sites": [["Tl", "4a", 0, 0.233, 0], ["P", "4a", 0.1452, 0.4171, 0.8264], ["P", "4a", 0.2529, 0.0808, 0.7701], ["P", "4a", 0.351, 0.3949, 0.6677], ["O", "4a", 0.0479, 0.3385, 0.8343], ["O", "4a", 0.1012, 0.4982, 0.155], ["O", "4a", 0.1266, 0.0325, 0.605], ["O", "4a", 0.2268, 0.4183, 0.4721], ["O", "4a", 0.2445, 0.2479, 0.8797], ["O", "4a", 0.3304, 0.184, 0.7189], ["O", "4a", 0.3299, 0.0817, 0.3954], ["O", "4a", 0.3529, 0.4462, 0.2764], ["O", "4a", 0.4622, 0.3803, 0.6757]], "relaxed_in": "r²SCAN", "before_relaxation": {"source": "a guess, made by putting other elements into another crystal's structure, and relaxing or resizing it with learned potentials", "space_group": "Cc", "cell": {"a": 13.786, "b": 6.689, "c": 9.808, "beta": 127.65}, "sites": [["Tl", "4a", 0, 0.2346, 0], ["P", "4a", 0.1471, 0.416, 0.8292], ["P", "4a", 0.2532, 0.0766, 0.7705], ["P", "4a", 0.3498, 0.3952, 0.6669], ["O", "4a", 0.0494, 0.3364, 0.8369], ["O", "4a", 0.1036, 0.4981, 0.1599], ["O", "4a", 0.1283, 0.0254, 0.6111], ["O", "4a", 0.2276, 0.4206, 0.4743], ["O", "4a", 0.2446, 0.2445, 0.8801], ["O", "4a", 0.3278, 0.1811, 0.7139], ["O", "4a", 0.3307, 0.0846, 0.3948], ["O", "4a", 0.3532, 0.4486, 0.2786], ["O", "4a", 0.4605, 0.3823, 0.6729]]}}, "values": {"formation_energy_eV_per_atom": -2.019, "energy_above_hull_meV_per_atom": 0, "cohesive_energy_eV_per_atom": 4.93, "band_gap_eV": 3.61, "gap_is_direct": true, "least_direct_gap_eV": 3.61, "density_g_per_cm3": 4.14, "volume_Å3_per_atom": 13.62, "magnetic_order": "none", "formation_energy_with_spin_orbit_eV_per_atom": -2.009, "band_gap_with_spin_orbit_eV": 3.62, "least_direct_gap_with_spin_orbit_eV": 3.62, "dimensions_of_bonding": 3, "is_polar": true, "nearest_neighbours_Å": {"P–O": 1.48, "Tl–O": 2.18}, "neighbours": {"Tl": "6 O at 2.18 to 2.26 Å [TlO₆ octahedron, angles 78 to 111°]", "P1, P2 and P3": "4 O at 1.48 to 1.61 Å", "O1, O2, O3, O7, O8 and O9": "1 P at 1.48 to 1.50 Å and 1 Tl at 2.18 to 2.26 Å (P–O–Tl 134 to 147°)", "O4, O5 and O6": "2 P at 1.58 to 1.61 Å (133 to 141° apart)"}, "lowest_mixture_of_other_formulas": [{"formula": "P2O5", "space_group": "Pnma", "share_of_atoms": 0.538, "formation_energy_eV_per_atom": -2.118, "structure_is_from": "the Materials Project"}, {"formula": "TlPO4", "space_group": "Cmcm", "share_of_atoms": 0.462, "formation_energy_eV_per_atom": -1.764, "structure_is_from": "the Materials Project"}], "energy_above_that_mixture_meV_per_atom": -64}, "notes_on_the_results": {"notes": ["Through its 6 O, Tl shares corners with 6 P. Through its 4 O, each P shares corners with 2 Tl and 2 P (P–O–P 133 to 141°).", "The relaxed crystal is itself among the listed phases, one built by analogy with a form of InP₃O₉.", "No moments survive from a start with parallel spins.", "The band gap is direct, at Γ."]}, "run_times": {"relaxation_and_ground_state": ["The learned potential PET-MAD, first guess at the structure, which DFT may not use (26 atoms): 21 s on 4 vCPUs (AMD EPYC).", "r²SCAN single point, 2 runs (26 atoms): 15 s (36 k-points, spin-polarised) and 16 s (120 k-points) on 16 vCPUs (Intel Xeon).", "r²SCAN single point (26 atoms, 18 k-points): 23 s on 4 vCPUs (Intel Xeon).", "r²SCAN relaxation (26 atoms, 36 k-points, 8 steps): 16 s on 16 vCPUs (Intel Xeon).", "r²SCAN single point with band energies (26 atoms, 36 k-points, bands at 61 k-points): 22 s on 16 vCPUs (Intel Xeon).", "r²SCAN single point with band energies (26 atoms, 36 k-points, bands at 5 k-points): 30 s on 4 vCPUs (Intel Xeon).", "r²SCAN+SOC single point with band energies (26 atoms, 18 k-points, bands at 11 k-points): 32 s on 16 vCPUs (Intel Xeon).", "Together these used 32 vCPU-minutes."]}}